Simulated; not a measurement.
{"formula": "Gd3InS6", "space_group": "Pnnm", "property": "Mössbauer parameters", "of": {"nucleus": "155Gd"}, "method": {"name": "r²SCAN", "program": "dft", "known_error": "In our tests its isomer shifts missed 17 measured ones by 0.02 mm/s on average, of a range of 0.7."}, "notes": ["The parameters are for atoms at rest. Velocities are for the γ ray of 86.5 keV. The coupling is eQVzz, for the ground level's tabulated quadrupole moment Q of +1270 mb (Stone, IAEA, INDC(NDS)-0833, 2021). A site's number counts its element's sites in the structure's order.", "The isomer shift is against a source in SmPd₃, from the density at the nucleus by a straight line that is fitted to the measured shifts of 17 sites. Thirteen of those sites are in closely related silicides, and none is in an oxide. In our tests on three metals, Vzz was 0.4 to 1.6 times the measured one.", "Spin–orbit coupling is left out, which can move the gradients at and beside Gd and In. In our tests it moved some heavy elements' by next to nothing, and Bi's in Bi₂Se₃ by over half.", "The gradients are those of the magnetic state, whose order, uneven filling of the orbitals or slight distortion can give a site a gradient or an asymmetry that the structure's symmetry forbids.", "The remaining notes are on the crystal's structure and ground state.", "The gap in r²SCAN is typically 20 to 30% too narrow, by our tests.", "r²SCAN can choose the wrong magnetic order, or give one to a crystal that really has none."], "values": {"sites": {"Gd1": {"isomer_shift_mm_per_s": 0.61, "quadrupole_coupling_mm_per_s": -3.93, "Vzz_1e21_V_per_m2": -8.92, "asymmetry": 0.44, "Vzz_axis": "along c"}, "Gd2": {"isomer_shift_mm_per_s": 0.54, "quadrupole_coupling_mm_per_s": -3.66, "Vzz_1e21_V_per_m2": -8.3, "asymmetry": 0.37, "Vzz_axis": "at 37° to its shortest bond (to S)"}, "Gd3": {"isomer_shift_mm_per_s": 0.58, "quadrupole_coupling_mm_per_s": 3.12, "Vzz_1e21_V_per_m2": 7.1, "asymmetry": 0.65, "Vzz_axis": "at 73° to its shortest bond (to S)"}}, "mean_isomer_shift_mm_per_s": 0.58}, "structure": {"cell": {"a": 13.612, "b": 16.549, "c": 3.884}, "sites": [["Gd", "4g", 0.2481, 0.1067, 0], ["Gd", "4g", 0.311, 0.8541, 0], ["Gd", "4g", 0.4602, 0.2763, 0], ["In", "2a", 0, 0, 0], ["In", "2c", 0, 0.5, 0], ["S", "4g", 0.1114, 0.2536, 0], ["S", "4g", 0.1122, 0.8837, 0], ["S", "4g", 0.1822, 0.7129, 0], ["S", "4g", 0.1909, 0.4797, 0], ["S", "4g", 0.4048, 0.585, 0], ["S", "4g", 0.4799, 0.1041, 0]], "relaxed_in": "r²SCAN", "starting_structure": "a calculated one from the Materials Project"}, "ground_state": {"method": "r²SCAN", "program": "dft", "energy_above_hull_meV_per_atom": 0, "magnetic_order": "antiferromagnetic"}, "notes_on_the_results": {"notes": ["No hyperfine field is given, since in our tests at Eu and Gd its contact part was 3 to 8 times the whole measured field.", "The remaining notes are on the crystal's structure and ground state.", "The crystal's relaxation began in space group P2_12_12 with 40 atoms in the primitive cell, and ended within 0.03 Å of the higher symmetry of space group Pnnm."]}, "run_times": {"this_property": ["r²SCAN single point with electric field gradients (40 atoms, 60 k-points, spin-polarised): 8.4 min on 16 vCPUs (Intel Xeon)."]}}